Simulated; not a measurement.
{"formula": "Ga7AlSb8", "space_group": "F-43m", "property": "core-level shift in X-ray photoemission", "of": {"line": "Sb 3d", "reference": "antimony, in space group 166"}, "method": {"name": "r²SCAN without spin–orbit coupling, with a core electron taken out of one atom in a supercell of 64 atoms, and the valence electrons relaxed (ΔSCF). Our own script subtracts the reference crystal's result", "program": "VASP 6.6.1, with our DFT code and pydefect 0.10.1 for a charged supercell's images", "known_error": "In our tests on 31 lines of mostly covalent crystals with a gap and no oxygen or halogen, it missed the measured shifts by 0.3 eV on average, usually too high, and by about 0.9 in diamond, AlN and ZnS, while in ionic oxides most shifts were about 1 eV too high."}, "notes": ["The hole leaves the supercell charged. The screening part includes a correction of +0.12 eV for its periodic images, with the electrons' permittivity of 14.4 that our DFT code gives in r²SCAN.", "Counted from the valence band's top, as the known error's measurements of such crystals are too, a shift tells as much of that top as of the atom's charge. Counted from the Fermi level, as most spectra are, the line would lie higher by up to that top's real distance from the conduction band. The top is r²SCAN's, whose error differs between kinds of state, so a small shift between two crystals with unlike tops may be the functional's.", "If the valence band's top is mainly of the p states of Sb, spin–orbit coupling would raise it, and the shift with it, by tenths of an eV.", "The sites of Sb are numbered as the structure lists them, and a value without a site is the mean over its atoms.", "A positive shift is a higher binding energy than the reference's. The initial-state part is from the level's depth in the ground state, and the screening part is positive where the hole is screened less well than in the reference. Satellites, vibrations and surfaces are left out.", "The level's depth is from the crystal's own cell, and the screening part from two runs of the supercell with the same settings, with the hole and without. There the hole's atom is a species of its own, and the others may have softer PAW files.", "The reference was calculated at its measured structure.", "The remaining notes are on the crystal's structure and ground state.", "Without spin–orbit coupling, a narrow gap in r²SCAN+rVV10 of a compound of Sb, Te, Hg or Tl can be too wide as well as too narrow.", "With spin–orbit coupling a gap in r²SCAN+rVV10 is usually too narrow, so it needn't be nearer the real one than the gap without."], "values": {"binding_energy_from_the_valence_band_top_eV": 527.76, "binding_energy_shift_eV": -0.44, "initial_state_part_eV": -0.85, "screening_part_eV": 0.4, "binding_energy_from_the_valence_band_top_by_site_eV": {"Sb1": 527.74, "Sb2": 527.77}, "binding_energy_shift_by_site_eV": {"Sb1": -0.46, "Sb2": -0.43}, "initial_state_part_by_site_eV": {"Sb1": -0.88, "Sb2": -0.81}, "screening_part_by_site_eV": {"Sb1": 0.42, "Sb2": 0.38}, "counted_from": "the valence band's top", "reference_counted_from": "the Fermi level"}, "structure": {"cell": {"a": 12.222}, "sites": [["Ga", "4a", 0, 0, 0], ["Ga", "24g", 0.0002, 0.25, 0.25], ["Al", "4b", 0.5, 0.5, 0.5], ["Sb", "16e", 0.3746, 0.3746, 0.3746], ["Sb", "16e", 0.875, 0.875, 0.875]], "relaxed_in": "r²SCAN+rVV10", "starting_structure": "an ordered model of a disordered alloy, made by putting other elements into a structure from the Materials Project or the Crystallography Open Database and relaxing it with the learned potential PET-OMat"}, "ground_state": {"method": "r²SCAN+rVV10", "program": "our DFT code", "energy_above_hull_meV_per_atom": 1, "magnetic_order": "none"}, "run_times": {"this_property": ["Our DFT code, r²SCAN DFPT permittivity and Born charges with their ground state (16 atoms, 4×4×4 k-mesh, 7×7×7 k-mesh for the density and further k-points of its own for the field's response): 90 s on 16 vCPUs (Intel Xeon).", "pydefect, image-charge correction: 2 s on 4 vCPUs (AMD EPYC).", "Its runs, timed or not, include those on its reference."]}}